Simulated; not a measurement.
{"step": "H in the O vacancy → the vacancy + H on a nearby anion, in a cell of charge +1", "site": "a vacancy of O", "place": "3.2 Å into the amorphous HfO₂ from interface 1, monolayer WS₂ under amorphous HfO₂", "stack": "amorphous HfO₂ on monolayer WS₂", "series": ["the reactions of one O vacancy (at O166, a vacancy of O) in a stack of amorphous HfO₂ on monolayer WS₂, by the reagent", "the step H in the O vacancy → the vacancy + H on a nearby anion, in a cell of charge +1, at the O vacancy of amorphous HfO₂ in a stack of amorphous HfO₂ on monolayer WS₂, by its depth at interface 1, monolayer WS₂ under amorphous HfO₂", "H in the O vacancy → the vacancy + H on a nearby anion, in a cell of charge +1, at the vacancy that O166 leaves in a stack of amorphous HfO₂ on monolayer MoS₂, and in stacks of the same bonding, by the sheet's metal"], "model": "The clean cell has 198 atoms and is 12.7 × 11.0 Å in the plane. It repeats 6 Å of monolayer WS₂ and 13 Å of amorphous HfO₂, with no vacuum. The periodic stack alternates unstrained monolayer WS₂ with amorphous HfO₂, whose outermost O atoms are 11 Å apart, across van der Waals gaps. One S atom has a weak bond of 2.9 Å to an exposed Hf. The oxide's faces have 2.9 hydroxyl groups per nm². The oxide was melted and quenched alone, between flat walls, on the learned potential NEP89, and then annealed on the learned potential PET-MAD, while a restraint kept the film from polarising along the normal. This one was chosen from 8 that r²SCAN+rVV10 relaxed, by their energies, gaps, built-in fields and odd coordinations. It was made with Mo, of which W then replaced all. r²SCAN+rVV10 aged it by keeping whichever of 294 local disturbances lowered it without ordering the glass further, and relaxed its atoms and its period. It is one model of many possible local structures.", "method": "Plane-wave PAW DFT in our DFT code, with waves that fade out about a cutoff of 510 eV and end at 561, the one k-point (¼, ¼, ¼) and 0.01 eV of Gaussian smearing. A model of springs sketched routes for this step, with its possible partners and the sides from which they meet. A learned potential followed those, and proposed 4 routes. The meta-GGA r²SCAN took a single point at each one's top, and relaxed the ends of the lowest 3, with all atoms free in a fixed lattice. It ran a climbing-image nudged elastic band of five inner images on 1 of them. The screened hybrid HSE06 then relaxed that route's ends and band again. The values in the double range-separated hybrid HISS are single points on HSE06's structures. In this stack r²SCAN has rVV10 and HSE06 has D3(BJ), and the others have no dispersion. A charge's periodic images are removed by this study's own solution of Komsa and Pasquarello's model for layered dielectrics. A band edge is the bulk's in the same functional, lined up by the potential in its layer. In the model that corrects for periodic images, the sheet has its bulk crystal's permittivities over one layer's spacing, and a further 0.6 Å of vacuum, with smoothed edges, parts it from the insulator on each side. That width was fitted to the far atoms' potentials in 58 charged states of such stacks with glasses, and in five with h-BN. Every functional's start, top and end were solved with a search for lower electronic states. This is one step at one site of one model, and another mechanism can be lower. The energies have no vibrations, tunnelling or temperature.", "known_errors": "Against 10 measured activation energies of H₂'s reaction with dangling bonds and of the H's loss, with zero-point terms, HSE06 was 0.35 eV off on average (16% of their size). That missed our marks, but beat predicting no change between like cases. The others' mean misses were: HISS 0.36 eV (17%), r²SCAN 0.39 eV (18%). At the Si and Ge of a channel, its barriers counted from H₂ in the gas were on average 0.33 eV too low (21%), and its energies to free an H atom 0.48 eV too high (18%). Some of the measured barriers count from H₂ dissolved in the oxide, which could move that first error by 0.1 eV (6%) either way. Those are all in Si, SiGe, SiC or SiO₂, and no other material's, passivant's or step's energy was checked. In 162 cases drawn at random, a wider search from another seed found a top over 0.1 eV lower in r²SCAN for 11, by up to 1.05 eV (65% of its barrier). In 124 cases, VASP's r²SCAN barrier on the same structures differed by 0.01 eV on average (0.9%).", "notes": ["In r²SCAN another route's end, with the products placed otherwise, lies 0.25 eV under this one's, so the barrier from there is that much higher.", "The two paths differ in whether Hf52–O143 changes, so some of the functionals' spread may come from that."], "conventions": "The reaction energy is the end's less the start's. Each is this route's own local minimum, with the reactants or the products side by side, and their lowest form can lie well under it. Atoms keep their numbers in the clean stack, but for added ones and the site's own H, which follow those, and z runs across the layers. Each near atom is given in one periodic image, so a bond may cross the cell's edge. An IAO charge is an atom's charge in our DFT code's intrinsic atomic orbitals. This thin cell's gap is wider than the bulk's, so it can hold a carrier on atoms that it would leave in a thick layer.", "bonds_in_HSE06": {"broken": ["Hf75–H199", "Hf83–H199"], "formed": ["Hf52–O143", "O95–H199"]}, "barrier_eV": {"HSE06": 2.43, "HISS": 2.64, "r²SCAN": 2.46}, "reverse_barrier_eV": {"HSE06": 0.47, "HISS": 0.57, "r²SCAN": 0.42}, "reaction_energy_eV": {"HSE06": 1.96, "HISS": 2.07, "r²SCAN": 2.04}, "agreement_of_the_functionals": {"spread_of_the_barrier": "0.21 eV, or 9% of HSE06's barrier", "all_give_the_reaction_energy_one_sign": true}, "paths": {"HSE06": {"distance_along_it_angstrom": [0.0, 0.83, 1.69, 2.59, 3.58, 4.46, 5.28], "uncorrected_energy_eV": [0.0, 0.04, 0.69, 2.42, 2.21, 2.0, 1.96], "lengths_angstrom": {"Hf52–O143": [2.89, 2.94, 2.97, 3.02, 2.96, 2.72, 2.47], "Hf75–H199": [1.97, 1.95, 1.9, 2.07, 2.7, 3.2, 3.35], "Hf83–H199": [1.95, 1.93, 1.93, 2.36, 2.78, 3.47, 3.73], "O95–H199": [2.92, 2.77, 2.14, 1.18, 0.97, 0.97, 0.97]}}, "r²SCAN": {"distance_along_it_angstrom": [0.0, 0.78, 1.63, 2.53, 3.36, 4.21, 5.04], "uncorrected_energy_eV": [0.0, 0.07, 0.82, 2.45, 2.38, 2.13, 2.03], "lengths_angstrom": {"Hf75–H199": [1.96, 1.94, 1.9, 2.09, 2.53, 3.08, 3.33], "Hf83–H199": [1.95, 1.92, 1.95, 2.39, 2.7, 3.27, 3.73], "O95–H199": [2.94, 2.71, 2.09, 1.16, 0.98, 0.97, 0.98]}}}, "hydrogen's_vibrations_in_r²SCAN": {"moving_atoms_with_all_others_held": ["H199"], "harmonic_modes_per_cm": {"start": [580, 844, 1856], "top": ["765i", 1022, 1534], "end": [671, 850, 3429]}, "zero_point_energy_to_add_eV": {"barrier": {"H": -0.045, "D": -0.032}, "reverse_barrier": {"H": -0.148, "D": -0.105}, "reaction_energy": {"H": 0.104, "D": 0.073}}}, "rates": {"about": "Estimates as (kT/h) exp(−barrier/kT), with any zero-point term above, and with no entropy or tunnelling. They are for atoms that already lie as at that end, so the supply of a reactant isn't in them. A barrier under 0.15 eV has none, nor has a path with no top between its ends, or an end that is held or that lies over a dip. The isotope ratio is from the harmonic partition functions of the modes above. An error of 0.1 eV is a factor of 18 at 125 °C, and of 6 at 400 °C.", "forward at 125 °C": {"log10_per_second": {"HSE06": -17.3, "HISS": -19.9, "r²SCAN": -17.7}, "spread_in_decades": 2.6, "rate_over_that_with_D_for_every_moving_H": 1.7}, "forward at 400 °C": {"log10_per_second": {"HSE06": -4.7, "HISS": -6.3, "r²SCAN": -4.9}, "spread_in_decades": 1.6, "rate_over_that_with_D_for_every_moving_H": 1.5}, "reverse at 125 °C": {"log10_per_second": {"HSE06": 8.8, "HISS": 7.6, "r²SCAN": 9.5}, "spread_in_decades": 1.9, "rate_over_that_with_D_for_every_moving_H": 4.0}, "reverse at 400 °C": {"log10_per_second": {"HSE06": 10.7, "HISS": 10.0, "r²SCAN": 11.1}, "spread_in_decades": 1.1, "rate_over_that_with_D_for_every_moving_H": 2.4}}, "electrons_in_HSE06": {"gap of monolayer WS₂, eV": 2.07, "start": {"iao_charges": {"H199": -0.35, "Hf75": 1.43, "Hf83": 1.51, "Hf69": 1.54, "O95": -0.82}}, "top": {"iao_charges": {"H199": 0.11, "Hf75": 1.25, "Hf83": 1.36, "Hf69": 1.47, "O95": -0.79}, "localised orbitals over the valence edge of monolayer WS₂": [{"eV": 0.97, "spin": "both", "filling": 1.0, "largest_shares": {"H199": 0.29, "Hf75": 0.15, "Hf83": 0.14, "O95": 0.11}}]}, "end": {"iao_charges": {"H199": 0.38, "Hf75": 1.19, "Hf83": 1.3, "Hf69": 1.4, "O95": -0.77}, "localised orbitals over the valence edge of monolayer WS₂": [{"eV": 1.69, "spin": "both", "filling": 1.0, "largest_shares": {"Hf75": 0.3, "Hf83": 0.27, "Hf69": 0.07, "O129": 0.05}}]}}, "ends_in_HSE06": {"start": [{"atom": "H199", "bonds_angstrom": {"Hf83": 1.947, "Hf75": 1.968}, "bond_angles_degrees": [141.6]}, {"atom": "Hf75", "bonds_angstrom": {"O128": 1.949, "H199": 1.968, "O160": 1.973, "O139": 2.053, "O143": 2.108, "O95": 2.245}}, {"atom": "Hf83", "bonds_angstrom": {"H199": 1.947, "O145": 1.983, "O153": 2.029, "O108": 2.053, "O148": 2.094, "O129": 2.178}}, {"atom": "Hf69", "bonds_angstrom": {"O160": 1.921, "O129": 2.009, "O124": 2.078, "O178": 2.104, "O190": 2.12}}, {"atom": "O95", "bonds_angstrom": {"Hf52": 2.063, "Hf77": 2.112, "Hf75": 2.245}, "bond_angles_degrees": [93.2, 105.5, 123.3]}], "end": [{"atom": "H199", "bonds_angstrom": {"O95": 0.972}}, {"atom": "Hf75", "bonds_angstrom": {"O128": 1.916, "O160": 1.956, "O139": 2.149, "O143": 2.16, "O95": 2.606, "Hf83": 3.424}}, {"atom": "Hf83", "bonds_angstrom": {"O145": 2.046, "O153": 2.063, "O108": 2.102, "O148": 2.104, "O129": 2.21, "Hf75": 3.424}}, {"atom": "Hf69", "bonds_angstrom": {"O160": 1.943, "O129": 2.008, "O190": 2.088, "O178": 2.131, "O124": 2.147}}, {"atom": "O95", "bonds_angstrom": {"H199": 0.972, "Hf52": 2.132, "Hf77": 2.264, "Hf75": 2.606}, "bond_angles_degrees": [87.3, 103.8, 106.5, 109.4, 111.8, 133.1]}]}, "near_atoms_in_HSE06_angstrom": {"start": {"H199": [-1.55, -0.92, -0.24], "O95": [0.7, 0.95, -0.2], "Hf75": [-1.19, 0.65, -1.37], "O129": [0.8, -1.98, 0.44], "Hf83": [-1.09, -1.69, 1.48], "O108": [-0.43, 0.06, 2.32], "Hf69": [1.05, -1.79, -1.54], "O160": [0.07, -0.41, -2.46], "O143": [-1.67, 2.04, 0.14], "Hf52": [0.74, 1.74, 1.71], "Hf77": [1.39, 2.49, -1.46], "O139": [-0.63, 2.47, -2.14], "O124": [3.03, -1.2, -1.64], "O168": [1.49, 3.29, 0.41], "O148": [-1.78, -3.41, 0.5], "O128": [-2.86, 0.35, -2.32], "O110": [3.74, 0.29, 0.69], "O190": [-0.27, -3.43, -1.81], "O153": [-2.88, -1.48, 2.43], "O132": [-3.81, 0.97, 0.84], "O183": [3.09, 1.6, -1.97], "O159": [2.68, 1.97, 2.52], "Hf74": [-2.12, 3.6, -1.18], "Hf53": [4.41, 0.35, -1.15], "O127": [-2.94, -2.51, -2.5], "O126": [-4.45, -1.52, -0.35], "Hf89": [-2.23, -3.95, -1.43]}, "top, those over 0.1 Å from the start": {"H199": [0.0, 0.0, 0.0], "O95": [0.8, 0.87, -0.07], "Hf75": [-1.33, 0.65, -1.44], "O129": [0.9, -2.05, 0.46], "Hf83": [-1.05, -1.61, 1.38], "Hf69": [0.96, -1.7, -1.53], "O160": [0.1, -0.23, -2.48], "Hf52": [0.83, 1.76, 1.84], "O148": [-1.8, -3.3, 0.44], "O128": [-2.96, 0.31, -2.4], "O159": [2.76, 1.96, 2.6]}, "end, those over 0.1 Å from the start": {"H199": [1.8, 0.29, 0.03], "O95": [1.01, 0.85, -0.08], "Hf75": [-1.27, 0.49, -1.29], "O129": [0.89, -2.06, 0.46], "Hf83": [-1.09, -1.67, 1.36], "Hf69": [0.89, -1.84, -1.54], "O160": [0.1, -0.31, -2.44], "O143": [-1.43, 1.93, 0.3], "Hf52": [0.58, 1.84, 1.75], "O139": [-0.58, 2.39, -2.02], "O124": [2.93, -1.18, -1.56], "O168": [1.37, 3.34, 0.35], "O128": [-2.86, 0.23, -2.32], "O190": [-0.32, -3.52, -1.85], "O159": [2.61, 2.08, 2.46], "O127": [-3.03, -2.64, -2.54]}}, "run_times": ["r²SCAN relaxation in our DFT code (198 atoms): 143 s on 16 vCPUs (AMD EPYC).", "r²SCAN single point with a search for lower states in our DFT code, 4 runs (198 atoms): 217 to 805 s each on 16 vCPUs (AMD EPYC, Intel Xeon).", "sketches of the reaction's routes from a model of springs: 3 s on 2 vCPUs (Intel Xeon).", "searches for saddles and their ends with a learned potential, and not DFT (198 atoms): 13 s on one shared H100.", "r²SCAN single point in our DFT code, 4 runs (198 atoms): 48 to 108 s each on 16 vCPUs (AMD EPYC, Intel Xeon, Intel Xeon Platinum 8488C).", "r²SCAN relaxation of a reaction's end in our DFT code, 6 runs (198 atoms): 141 to 1,083 s each on 16 vCPUs (AMD EPYC, AMD EPYC 9755, AMD EPYC 9R45, Intel Xeon, Intel Xeon 6975P-C).", "r²SCAN elastic band in our DFT code (198 atoms): 1,906 s on 16 vCPUs (Intel Xeon).", "HSE06 relaxation in our DFT code (198 atoms): 1,190 s on 16 vCPUs (AMD EPYC).", "HSE06 single point with a search for lower states in our DFT code (198 atoms): 57 s on one H200.", "HSE06 relaxation of a reaction's end in our DFT code, 2 runs (198 atoms): 1,041 to 1,497 s each on 16 vCPUs (Intel Xeon, Intel Xeon 6975P-C).", "HSE06 elastic band in our DFT code (198 atoms): 4,776 s on 32 vCPUs (Intel Xeon).", "HSE06 single point with a search for lower states in our DFT code, 3 runs (198 atoms): 54 to 62 s each on one H100.", "HISS single point with a search for lower states in our DFT code, 4 runs (198 atoms): 76 to 91 s each on one H100.", "r²SCAN displacements of hydrogen in our DFT code, 3 runs (198 atoms): 335 to 426 s each on 16 vCPUs (Intel Xeon)."]}